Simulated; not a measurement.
{"formula": "Zr2Ni2Ge", "space_group": "P4/mbm", "property": "orbital make-up of the electronic states", "method": {"name": "r²SCAN, with Löwdin's projections of the states", "program": "our DFT code", "known_error": "In our tests on 61 crystals, our DFT code and VASP agreed within 0.05 eV on a centre and 1 point on a share nine times in ten, but another choice of orbitals often changes a share by 10 to 60% of itself, and typically moves a centre by 0.1 eV, or by 0.3 for an early metal's d and 0.7 for a metal's p."}, "notes": ["Our DFT code projects the states on free atoms' orbitals, made orthogonal by Löwdin's method, and our own script averages over energy, so counts and shares are approximate.", "A shell's centre is the mean energy of the middle 80% of its filled states, over all its element's atoms, and its marks are the means around their 10% and 90% points. Its count includes its share of the bonds, so a formally empty shell has one too.", "Energies are from the Fermi level, and states are counted down to −12 eV, or −17 for Zr 4d, Ge 4s and Ge 4p. A shell may have gaps between its marks, so its centre is a mean and needn't be a level. Weight in a distant band can pull a mark far out, and the centre too.", "Densities of states are of both spins, and are converged to about 5%, except beside narrow peaks and in dips. Those at the Fermi level are averaged over about 0.1 eV, so beside a steep edge they take in its tail.", "The rest of the states lies in shells that aren't named, such as most elements' outer s, or in no orbital, as between the atoms. Most metals' empty p shells aren't projected on, so their neighbours' counts and shares take in part of that weight."], "structure": {"cell": {"a": 6.845, "c": 3.403}, "sites": [["Zr", "4g", 0.1751, 0.6751, 0], ["Ni", "4h", 0.3741, 0.8741, 0.5], ["Ge", "2b", 0, 0, 0.5]], "relaxed_in": "r²SCAN", "starting_structure": "a calculated one from the Alexandria database"}, "values": {"filled_shells": {"Zr 4d": {"electrons_per_atom": 3.1, "centre_eV": -2.63, "lower_mark_eV": -5.2, "upper_mark_eV": -0.4}, "Ni 3d": {"electrons_per_atom": 8.8, "centre_eV": -2.4, "lower_mark_eV": -3.6, "upper_mark_eV": -1.2}, "Ge 4s": {"electrons_per_atom": 1.4, "centre_eV": -9.25, "lower_mark_eV": -10.2, "upper_mark_eV": -5.2}, "Ge 4p": {"electrons_per_atom": 3.1, "centre_eV": -3.44, "lower_mark_eV": -5.5, "upper_mark_eV": -0.9}}, "states_at_the_fermi_level_per_eV_per_atom": 0.45, "mean_states_per_eV_per_atom_in_ranges_from_the_fermi_level": {"−1.5 to 0 eV": 0.75, "−0.3 to 0 eV": 0.5, "0 to 0.3 eV": 0.46, "0 to 1.5 eV": 0.62}, "shares_at_the_fermi_level_percent": {"Zr 4d": 48, "Ni 3d": 24, "Ge 4p": 10, "Ge 4s": 1, "the rest": 17}, "states_at_the_fermi_level_per_eV_per_atom_of_its_element": {"Zr 4d": 0.55, "Ni 3d": 0.27, "Ge 4s": 0.018, "Ge 4p": 0.23}}, "ground_state": {"method": "r²SCAN", "program": "our DFT code", "energy_above_hull_meV_per_atom": 127, "magnetic_order": "none"}, "notes_on_the_results": {"notes": ["Within 1.5 eV of the Fermi level the density of states, per eV and atom and averaged over about 0.1 eV, is highest (1.28) at the lower end of that range. Within 1.5 eV of the Fermi level it is lowest (0.39) at +1.30 eV.", "The remaining notes are on the crystal's structure and ground state.", "Another structure of this formula, one built by analogy in space group P4_2/mnm, lies 7 meV per atom below the crystal."]}, "run_times": {"this_property": ["Our DFT code, r²SCAN single point with density of states (10 atoms, 250 k-points, 1,900-point k-mesh for the density of states): 19 s on 16 vCPUs (Intel Xeon)."]}}